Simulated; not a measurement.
{"formula": "KMg3Pd(AsO4)3", "space_group": "C2/c", "property": "Bader charges", "method": {"name": "r²SCAN, with Bader's analysis of the density", "program": "our DFT code", "known_error": "In our tests on over 100 crystals, our DFT code's and VASP's mean charges of an element differed by 0.01 e in the median, and by about 0.3 e at most, in perchlorates, where our DFT code's match a calculation with all the electrons."}, "notes": ["Sites are numbered by element in the order of the structure's list, and are given only where an element's atoms differ by 0.05 e or more.", "A Bader charge is not an oxidation state: in a salt it's usually smaller, and in an alloy it also counts how the atoms share the space.", "Our own script averages the atoms' charges, and gives any maximum of the density on a bond between two like atoms of a non-metal or metalloid to those atoms.", "The remaining notes are on the crystal's structure and ground state.", "In our tests on compounds of Rh, Ir, Pd, Pt or Au with oxygen or a halogen, the gap in r²SCAN was typically 30 to 50% narrower than HSE06's, which may itself be too wide."], "structure": {"cell": {"a": 12.184, "b": 12.919, "c": 6.73, "beta": 112.71}, "sites": [["K", "4e", 0, 0.0121, 0.25], ["Mg", "4e", 0, 0.7457, 0.25], ["Mg", "8f", 0.2179, 0.1581, 0.6279], ["Pd", "4e", 0, 0.496, 0.25], ["As", "4e", 0, 0.2803, 0.25], ["As", "8f", 0.2375, 0.1156, 0.129], ["O", "8f", 0.0363, 0.2085, 0.4758], ["O", "8f", 0.1058, 0.3726, 0.2696], ["O", "8f", 0.1129, 0.3818, 0.8112], ["O", "8f", 0.1618, 0.1683, 0.8829], ["O", "8f", 0.1853, 0.004, 0.6256], ["O", "8f", 0.2157, 0.1882, 0.3195]], "relaxed_in": "r²SCAN", "starting_structure": "a calculated one from the Materials Cloud three-dimensional crystals database, as copied in the data set Massive Atomic Diversity"}, "values": {"mean_charges_e": {"K": 0.85, "Mg": 1.78, "Pd": 0.94, "As": 2.84, "O": -1.31}, "charges_of_unlike_sites_e": {"O1": -1.34, "O2": -1.19, "O3": -1.22, "O4": -1.37, "O5": -1.34, "O6": -1.37}, "mean_basin_volumes_Å3": {"K": 17.2, "Mg": 4.8, "Pd": 18.0, "As": 7.4, "O": 14.4}}, "ground_state": {"method": "r²SCAN", "program": "our DFT code", "energy_above_hull_meV_per_atom": 0, "magnetic_order": "none"}, "run_times": {"this_property": ["Our DFT code, r²SCAN single point with Bader charges (40 atoms, 90 k-points): 22 s on 16 vCPUs (AMD EPYC)."]}}